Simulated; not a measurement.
{"formula": "Hf3Mn2Zn", "space_group": "P4/mmm", "property": "magnetocrystalline anisotropy and orbital moments", "method": {"name": "r²SCAN with spin–orbit coupling, in the projected form, by second variation, summed by tetrahedra", "program": "dft", "known_error": "On 20 ferromagnetic metals in our tests, given their measured structures and orders, it had the measured easy direction for 16 and the anisotropy constant within a factor of two for 10, but another order can reverse its sign. r²SCAN has no unique form for spins that can tilt. On 60 random magnets with small cells, in the DFT code but with smearing, older PAW data and coarser k-meshes, the spin–orbit part in its multicollinear form, which we trust less, differed from the projected form's by a median of 21%, and had the other sign for 6. In the projected form, second variation came within 10% of self-consistent runs for 56 of the 58 of those that had both."}, "notes": ["With so heavy an element, second variation can be a third off a self-consistent result.", "The anisotropy is for 0 K, and includes the dipolar energy. We haven't tested the orbital moments against measurements.", "An element's sites are numbered as they come in the structure.", "The remaining notes are on the crystal's structure and ground state.", "r²SCAN can give a metal moments that are too large, or that the real one lacks, and can choose the wrong order.", "r²SCAN's large moments on Mn made several metals' volumes over 5% too large in our tests."], "caution": "The crystal's structure or ground state is in some doubt; see the notes after the results.", "structure": {"cell": {"a": 3.289, "c": 9.779}, "sites": [["Hf", "1a", 0, 0, 0], ["Hf", "2g", 0, 0, 0.3292], ["Mn", "2h", 0.5, 0.5, 0.1656], ["Zn", "1d", 0.5, 0.5, 0.5]], "relaxed_in": "r²SCAN", "starting_structure": "a calculated one from the Alexandria database"}, "values": {"anisotropy_constant_MJ_per_m3": -11.2, "anisotropy_energy_meV_per_magnetic_atom": -3.7, "easy_plane_at_right_angles_to": "c", "direction_is_clear_of_the_k_point_error": true, "field_that_turns_it_out_of_the_plane_T": 70, "spin_magnetisation_T": 0.4, "orbital_moments_μB": {"spins along c": {"Hf1": -0.063, "Hf2": -0.051, "Mn": -0.032}, "spins along a": {"Hf1": -0.077, "Hf2": -0.057, "Mn": -0.043}}}, "ground_state": {"method": "r²SCAN", "program": "dft", "energy_above_hull_meV_per_atom": 104, "magnetic_order": "ferrimagnetic", "kind_of_order_is_decided_in_this_method": false}, "notes_on_the_results": {"notes": ["Spin–orbit coupling is added to the collinear state by second variation. In r²SCAN the spin moments within atomic spheres are Hf1 −0.52, Hf2 −0.38, Mn 3.05, Zn −0.03 μB. The magnetic atoms are taken to be those of Mn.", "The spins lie in the plane at right angles to c. Along c they cost 3.69 meV per magnetic atom more, so K = −11.19 MJ/m³, to within about 0.98 from the k-points and how they are summed.", "In meV per magnetic atom, the energy along a less that along c is made of −3.02 from spin–orbit coupling in second variation with smearing, −0.65 from removing the smearing and −0.02 from the dipolar fields between the atoms (without a sample's shape). Half the change in each element's spin–orbit energy is Hf −1.77, Mn −0.06, Zn +0.02. That splits what two elements cause together equally between them, and would add up to the first part if second order were exact. Here the shares add up to −1.81, which is far from it, so they are at best a rough guide to which element causes the anisotropy.", "Orbital moments are means over a site's atoms, projected on orthogonalised (Löwdin) atomic orbitals, in second variation, and positive where parallel to the atom's spin.", "As a magnet it has no easy axis, and so no magnetic hardness.", "The dipolar part is summed over the spin density of the run without spin–orbit coupling. It leaves out each atom's field on itself, taking an atom to be all the points that lie nearest to it.", "In its projected form, r²SCAN sees the spin density only along the direction that is being tested, so a tilt of the spins away from that direction has no exchange field.", "The finest k-mesh has 11,664 points. The directions' energies are summed on it by tetrahedra, which have no smearing but converge more slowly with the k-mesh. The density, the spin and orbital moments and the elements' shares have a Gaussian smearing of 0.1 eV. The PAW data and the cutoff, of 528 eV, are the defaults of the DFT code.", "The remaining notes are on the crystal's structure and ground state.", "The magnetic order is undecided, since the lowest states are too close to rank with confidence."]}, "run_times": {"this_property": ["r²SCAN single point (6 atoms, 432 k-points, spin-polarised): 14 s on 4 vCPUs (Intel Xeon).", "NumPy and SciPy, dipolar sum over the spin density: 2 s on 4 vCPUs (Intel Xeon).", "r²SCAN single point with force-theorem magnetic anisotropy, continued from the converged state, 2 runs (6 atoms, 432 k-points, spin-polarised): 2.4 min (3,456-point k-mesh for the non-self-consistent bands) and 6.4 min (11,664-point k-mesh for the non-self-consistent bands) on 4 vCPUs (Intel Xeon).", "Together these used 36 vCPU-minutes."]}}